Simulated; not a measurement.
{"formula": "CuAg4Au4", "space_group": "I4/mmm", "property": "Mössbauer parameters", "of": {"nucleus": "197Au"}, "method": {"name": "r²SCAN", "program": "dft", "known_error": "Those of linear gold(I) were 11 to 38% too small, and those of square-planar gold(III) up to 1.9 mm/s off, most of all where the measured one is near zero."}, "notes": ["Spin–orbit coupling is left out, which can move the gradients at and beside Au. In our tests it moved some heavy elements' by next to nothing, and Bi's in Bi₂Se₃ by over half."], "values": {"sites": {"Au": {"isomer_shift_mm_per_s": null, "quadrupole_splitting_mm_per_s": 0.18, "Vzz_1e21_V_per_m2": 1.67, "asymmetry": 0.51, "Vzz_axis": "at right angles to c (towards a neighbouring Ag)"}}}, "structure": {"cell": {"a": 8.571, "c": 4.112}, "sites": [["Cu", "2a", 0, 0, 0], ["Ag", "8h", 0.3371, 0.3371, 0], ["Au", "8i", 0.3265, 0, 0]], "relaxed_in": "r²SCAN", "starting_structure": "a calculated one from the Alexandria database"}, "ground_state": {"method": "r²SCAN", "program": "dft", "energy_above_hull_meV_per_atom": 39, "magnetic_order": "none"}, "notes_on_the_results": {"notes": ["The parameters are for atoms at rest. Velocities are for the γ ray of 77.3 keV. The splitting has the sign of eQVzz, for the ground level's tabulated quadrupole moment Q of +547 mb (Stone, IAEA, INDC(NDS)-0833, 2021).", "At Au the isomer shift comes out as +0.74 mm/s.", "By Löwdin's projections in the DFT code, Au's d orbitals hold 9.80 electrons, and dxy + dx²−y² − (dxz + dyz)/2 − dz² is −0.01, with z along the axis of Vzz. These counts move charge from anions to cations, so they compare only between sites with like neighbours, and to about 0.03 electron. A positive imbalance makes Vzz more positive, but uneven p orbitals, which aren't counted, often outweigh it.", "The isomer shift is against a source in Pt, from the density at the nucleus by a straight line that is fitted to the measured shifts of 12 sites. It misses those by nearly a fifth of their range, so the shift isn't given as a value."]}, "run_times": {"this_property": ["r²SCAN single point with electric field gradients (9 atoms, 2,880 k-points): 64 s on 4 vCPUs (Intel Xeon).", "r²SCAN single point with electric field gradients on a coarser k-mesh as a check (9 atoms, 1,296 k-points): 48 s on 4 vCPUs (Intel Xeon).", "r²SCAN single point (9 atoms, 648 k-points): 59 s on 4 vCPUs (Intel Xeon).", "Together these used 11 vCPU-minutes."]}}